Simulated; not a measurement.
{"formula": "CsCrV2O7", "space_group": "P2/c", "property": "dielectric response", "method": {"name": "r²SCAN+U (U = 1 eV on Cr and 1 eV on V) finite displacements for the vibrations and the Born charges, by forces and Berry phases, and HSE06 perturbation theory for the electronic permittivity, at 0 K, in its magnetic order", "program": "dft", "known_error": "In our tests of this method on magnetic insulators in which HSE06 gave a value, most of them with a U, the electronic permittivity was typically 5% from the measured one (12 crystals, whose mean errors reached 10%), and the static one typically 7% (15, many measured at room temperature, whose mean errors reached 21%)."}, "notes": ["Perturbation theory here doesn't take r²SCAN with spin, so the electronic permittivity is HSE06's, on the same structure.", "The indices and the reflectance, at normal incidence, hold well below the gap and above the vibrations, and the polarisability is by Clausius and Mossotti's relation. A single permittivity is a mean over directions, and the single index and the reflectance follow from the mean electronic permittivity. The principal indices are listed lowest first, and the birefringence is their spread.", "Tensors have x along a and y in the plane of a and b, and a Born tensor is that of the atom at its site's listed position, with a row for each direction of the field. An element's sites are numbered in the structure's order.", "The listed frequencies are harmonic, at Γ and transverse, with each degenerate set given once. Stability away from Γ wasn't calculated.", "The remaining notes are on the crystal's structure and ground state.", "In our tests on oxides, the gap in r²SCAN with a U missed measured ones by 0.5 eV on average, and was about as often too wide as too narrow.", "r²SCAN+U can choose the wrong magnetic order, or give one to a crystal that really has none."], "caution": "The crystal's structure or ground state is in some doubt; see the notes after the results.", "structure": {"cell": {"a": 8.85, "b": 4.892, "c": 6.888, "beta": 100.51}, "sites": [["Cs", "2e", 0, 0.3826, 0.25], ["Cr", "2b", 0.5, 0.5, 0], ["V", "4g", 0.3402, 0.0044, 0.1257], ["O", "2f", 0.5, 0.7145, 0.25], ["O", "4g", 0.172, 0.1192, 0.6258], ["O", "4g", 0.3083, 0.3208, 0.0244], ["O", "4g", 0.3951, 0.1588, 0.3897]], "relaxed_in": "r²SCAN+U (U = 1 eV on Cr and 1 eV on V)", "starting_structure": "a calculated one from the Materials Project"}, "values": {"static_permittivity": 12.9, "electronic_permittivity": 4.12, "ionic_permittivity": 8.78, "refractive_index": 2.03, "principal_refractive_indices": [1.873, 2.094, 2.116], "birefringence": 0.243, "reflectance_below_the_gap": 0.116, "electronic_polarisability_Å3_per_formula_unit": 17.9, "static_permittivity_tensor": [[8.64, 0, -3.27], [0, 10.5, 0], [-3.27, 0, 19.5]], "electronic_permittivity_tensor": [[3.59, 0, -0.26], [0, 4.48, 0], [-0.26, 0, 4.3]], "born_charges_e": [{"site": "Cs", "mean": 1.57, "tensor": [[2.02, 0, 0.16], [0, 1.45, 0], [0.15, 0, 1.24]]}, {"site": "Cr", "mean": 3.06, "tensor": [[1.8, 0.03, -0.24], [0.48, 4.61, 0.45], [-0.68, 0, 2.78]]}, {"site": "V", "mean": 4.29, "tensor": [[3.14, 0.37, -0.73], [-0.26, 4.34, 0.06], [-0.47, 0.46, 5.39]]}, {"site": "O1", "mean": -2.14, "tensor": [[-0.82, 0, 0.04], [0, -2.71, 0], [-0.15, 0, -2.88]]}, {"site": "O2", "mean": -1.56, "tensor": [[-2.59, 0.81, 0.02], [0.9, -1.19, 0.2], [0.14, 0.09, -0.89]]}, {"site": "O3", "mean": -1.7, "tensor": [[-0.94, -0.41, 0.28], [-0.43, -2.84, 0.69], [0.3, 0.88, -1.32]]}, {"site": "O4", "mean": -2.28, "tensor": [[-1.11, -0.24, 0.45], [-0.49, -1.99, -0.18], [0.36, -0.44, -3.75]]}], "infrared_active_frequencies_cm-1": [63, 78, 79, 133, 146, 186, 208, 221, 224, 259, 259, 276, 278, 287, 311, 331, 351, 357, 391, 418, 429, 473, 474, 505, 524, 526, 581, 609, 648, 777, 803, 976, 986], "permittivity_that_each_adds": [0.48, 0.36, 1.23, 0.03, 0.3, 1.72, 0.04, 0.08, 0.06, 0.02, 0.99, 0.15, 0.0, 0.05, 0.0, 0.02, 0.43, 0.4, 0.08, 0.34, 0.04, 0.98, 0.25, 0.01, 0.1, 0.04, 0.07, 0.07, 0.03, 0.04, 0.21, 0.14, 0.02], "other_optical_frequencies_cm-1": [49, 66, 108, 127, 151, 171, 190, 203, 209, 251, 256, 280, 298, 314, 345, 361, 408, 411, 483, 497, 504, 545, 546, 555, 610, 686, 801, 810, 984, 1035], "highest_polar_longitudinal_frequency_cm-1": 1037}, "ground_state": {"method": "r²SCAN+U", "program": "dft", "energy_above_hull_meV_per_atom": 14, "magnetic_order": "ferromagnetic", "kind_of_order_is_decided_in_this_method": false}, "notes_on_the_results": {"notes": ["Of the 8.78 that the ions add to the mean permittivity, 1.72 comes from the vibration at 186 cm⁻¹ (kinetic energy 40% V, 36% Cr and 24% O), 1.23 from that at 79 cm⁻¹ (66% Cs and 17% O) and 0.99 from that at 259 cm⁻¹ (84% O and 13% V). The lowest vibration that adds 0.1 or more is at 63 cm⁻¹ (66% Cs, 13% O and 13% V), and adds 0.48. The polar vibrations' mean frequency, weighted by what each adds and taken over inverse squares, is 135 cm⁻¹.", "The lowest optical vibration's kinetic energy is 98% Cs, and the highest one's 74% O and 26% V.", "The structure's symmetry forbids piezoelectricity.", "For comparison, the crystal was relaxed again and calculated wholly in PBEsol, with a U of 2.8 eV on Cr and 2.4 eV on V. Its volume there is 1.4% smaller. Its gap on the k-mesh is then 1.81 eV. That gives a mean electronic permittivity of 4.88 and a static one of 13.7, with the lowest vibration at 46 cm⁻¹. That relaxation, and any run in PBEsol with phonons or Berry phases, count in this record's times, but not in its values.", "The remaining notes are on the crystal's structure and ground state.", "The magnetic order is undecided, since the lowest states are too close to rank with confidence."]}, "run_times": {"this_property": ["r²SCAN+U finite-difference Γ-point phonons with their ground state (22 atoms, 48 k-points, spin-polarised): 7.7 min on 16 vCPUs (AMD EPYC).", "r²SCAN+U single point with Berry-phase polarisation, 34 runs (22 atoms, 120 k-points, spin-polarised): 20 to 51 s each on 16 vCPUs (AMD EPYC), summing to 24 min.", "HSE06 single point (22 atoms, 18 k-points, spin-polarised): 34 s on 16 vCPUs (AMD EPYC).", "HSE06 DFPT permittivity and Born charges with their ground state (22 atoms, 18 k-points, further k-points of its own for the field's response, spin-polarised): 4.8 min on 32 vCPUs (AMD EPYC).", "PBEsol+U single point (22 atoms, 36 k-points, spin-polarised): 14 s on 4 vCPUs (AMD EPYC).", "PBEsol+U single point (22 atoms, 144 k-points, spin-polarised): 15 s on 16 vCPUs (AMD EPYC).", "PBEsol+U relaxation (22 atoms, 36 k-points, spin-polarised, 7 steps): 15 s on 16 vCPUs (AMD EPYC).", "PBEsol+U single point with band energies, 2 runs (22 atoms, 144 k-points, spin-polarised): 20 s (bands at 62 k-points) and 32 s (bands at 95 k-points) on 16 vCPUs (AMD EPYC).", "PBEsol+U DFPT Γ-point phonons, permittivity and Born charges with their ground state (22 atoms, 48 k-points, further k-points of its own for the field's response, spin-polarised): 2.5 min on 16 vCPUs (AMD EPYC).", "Together these used 12 vCPU-hours."]}}